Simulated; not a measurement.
{"property": "core-level binding energies and their shifts (XPS)", "surface": "α-cristobalite SiO₂(101) with 4.9 single silanols per nm²", "species": "What this step leaves on the surface.", "step": "First ligand exchange, on α-cristobalite SiO₂(101) with 4.9 single silanols per nm²: HfBr₄ binds at O–H and loses Br as HBr", "equation": "O–H* + HfBr₄ → O–HfBr₃* + HBr", "notation": "A star marks what is bound to the surface.", "molecules": ["HfBr₄, hafnium tetrabromide", "HBr, hydrogen bromide"], "structure_from": "r²SCAN+rVV10 in our DFT code relaxed it, after a search with a learned potential. In that functional the step's energy is -0.63 eV, where a negative one is downhill. That doesn't show that the step occurs, and the product may have lower forms.", "series": ["Core levels after a step on several surfaces: HfBr₄ binds at X–H and loses Br as HBr, changing the surface", "Core levels after a step on α-cristobalite SiO₂(101) with 4.9 single silanols per nm²: MBr₄ binds at O–H and loses Br as HBr, changing the central atom M", "Core levels after a step on α-cristobalite SiO₂(101) with 4.9 single silanols per nm²: HfL₄ binds at O–H and loses L as HL, changing the ligand L"], "slab": "The slab was cut from the bulk crystal, with two sheets of tetrahedra. Its lowest layers are held at the bulk's places, and their cut bonds are capped with H. Its top was annealed with the learned potential PET-MAD-S 1.6, and r²SCAN+rVV10 then chose among several forms. Here its cell has 64 O, 32 Si, 15 H, Hf and 3 Br in all, on 1.63 nm², which makes 0.61 of the added species per nm².", "definition": "A binding energy is the energy that takes one electron out of that atom's core shell, with the other electrons relaxed and the nuclei held, as in the main line of an X-ray photoelectron spectrum (XPS). It counts from the clean face's vacuum level, with the substrate's own lines held where they are on the clean face, as spectra are aligned in practice. A measured spectrum counts from the sample's Fermi level, and so lies several eV lower, so it's the distances between the lines here, the substrate's included, that compare with one. A shift is this line less the other, so that a positive one is a higher binding energy. Its initial-state part is the change in the depth of the shell's Kohn–Sham level without a hole, and its final-state part is the rest, which is negative where the hole is better screened. Satellites, multiplets and vibrations are left out.", "method": "Plane-wave PAW DFT in VASP 6.6.1, in r²SCAN, HSE06 and PBEsol, all on that one structure, with a cutoff of 450 eV, real-space projectors, Gaussian smearing of 0.05 eV, the Γ point, and the Coulomb kernel cut off across the vacuum. The PAW files are O, Si_GW, H, Hf_sv_GW and Br_GW. Each energy is the difference of two self-consistent total energies, with and without the hole (ΔSCF). The hole is spherical and has no spin, and the rest of the core is frozen. The runs have no spin. The electron leaves the slab. Our own classical correction turns the thin slab, with a hole in every cell, into a thick solid with one hole. It treats the hole as a charge in a layered dielectric (after Komsa and Pasquarello, Phys. Rev. Lett. 110, 095505, 2013), whose permittivity is the slab's own answer to a field in r²SCAN. With a hole the bands' fillings are held, with few or no empty bands, so VASP's warnings of too few bands and of their order are expected. The energy is minimised until a step gains under 3 meV, or for at most 16 steps (twice, if those still gain over 30), in PBEsol from the ground state's orbitals, and then in each other functional from the last one's. That aims at the state which grows out of the ground state, though where the hole pulls an empty level down, electrons can drift into it. Charges are Bader's, from critic2, and count the hole's own. They're only a rough guide to a shift, since a hole makes its atom's basin swell, and the border between two atoms of one element moves easily. So a species' gain of Bader electrons overstates what the hole draws from the slab, most of all where its atom is bonded to the surface. A bond here is a distance within about 0.4 Å of the sum of two covalent radii.", "scale": "The calculation gives only differences, so each functional is made to match one measured line of each element, which no shift depends on: Hf 4f7/2 at 14.2 eV from the Fermi level in hafnium (as given by the X-Ray Data Booklet), with HSE06 made to match r²SCAN on HfCl4 gas instead; Br 3d5/2 at 77.36 eV in HBr gas (as given by Beach, 1985); O 1s at 539.9 eV in H2O gas (as given by Ozaki et al., 2016); Si 2p3/2 at 107.1 eV in SiH4 gas (our estimate from the 107.3 eV that Ozaki et al., 2016 give for Si 2p, which we take for the doublet's centre). ", "known_errors": "Our lab check was on OH, water and small molecules on oxides, half of them on TiO₂. r²SCAN missed 14 measured shifts between two lines of one element in one sample by 0.30 eV on average, or 11% of their mean size (HSE06 by 0.31 eV and PBEsol by 0.29 eV), and by 1.1 at most, and had the right sign in 14 of the 14 of 0.2 eV or more. It missed 4 distances between lines of unlike elements by 0.34 eV on average, or 0.16% (HSE06 by 0.26 eV and PBEsol by 0.53 eV), and by 0.5 at most. That met our own marks. It had no case like this one, with such a species on this sort of substrate, so these values' errors may be larger. A transition metal's own line in a compound is less sure: r²SCAN missed 6 measured shifts of Ti, Cr, Fe and Co between gases by 0.45 eV on average, or 18% (HSE06 by 0.30 eV). The scale of Hf is set in a metallic crystal, and carries over to other materials less well. On such scales r²SCAN's binding energies of gases were off from measurements by -0.1 to +0.1 eV for Sn, -1.2 to -0.3 eV for Ti, -1.1 to -0.3 eV for Cr, +0.3 to +0.4 eV for Fe and +0.2 to +0.9 eV for Co (at most 0.3%), and no other element was tested. A distance between such a line and another element's has that error too, and shifts between like compounds should be surer. On the molecules by which we chose the PAW files, r²SCAN's shifts differed on average from those of all-electron PySCF, whose whole core relaxes, by 0.04 eV for Hf (2%; 3 molecules; 0.25 eV in the final-state part alone), 0.08 eV for Br (3%; 4 molecules; 0.01 eV in the final-state part alone), 0.03 eV for O (2%; 8 molecules; 0.05 eV in the final-state part alone) and 0.18 eV for Si (7%; 6 molecules; 0.11 eV in the final-state part alone). In tests on a few insulators and semiconductors, a line moved by 0.03 eV on average and 0.16 at most with the holes twice as far apart, at the same coverage (21 holes, in PBEsol); by 0.03 eV on average and 0.10 at most with a thicker slab (9 holes, in PBEsol); by 0.01 eV on average and 0.08 at most with a finer k-mesh (15 holes, in PBEsol); by 0.03 eV on average and 0.13 at most with a cutoff of 600 eV and exact projectors (9 holes, in r²SCAN). Between our thin slabs of one compound, the distance of the substrate's own lines from each other varies by up to about 0.4 eV (0.7 in SrTiO₃). No shift of a surface species from a free molecule was checked against measurements, and such a one also has the error of the face's vacuum level. The lines are for this coverage, and include the field of the species in the other cells. In three PBEsol tests outside metals, a quarter of the coverage moved a line by 0.14 to 0.37 eV, or 14 to 27% of the species' change to the vacuum level. A line also depends on its structure: bonds 0.02 Å shorter moved one molecule's Hf 4f by 0.22 eV.", "substrate": {"about": "Its own lines are of a hole on one atom near the clean slab's middle, which is only 4 Å under its outermost atoms, moved by their initial-state shifts to the mean of that element's atoms there.", "binding_energy_eV": {"Si 2p3/2": {"r²SCAN": 108.64, "HSE06": 108.69, "PBEsol": 108.4}, "O 1s": {"r²SCAN": 537.97, "HSE06": 537.95, "PBEsol": 537.94}}, "electronic_permittivity_in_the_slab's_middle_in_r²SCAN": 2.2, "change_of_the_vacuum_level_from_the_clean_face's_in_r²SCAN_eV": 0.4}, "lines": [{"line": "Hf 4f7/2", "atom": "Hf1", "which_is": "Hf in Br3Hf, bonded to 3 Br, and to 2 O of the surface", "atoms_like_it_with_itself": 1, "bond_lengths_ang": {"Br": [2.48, 2.51, 2.54], "surface O": [1.92, 2.34]}, "height_over_the_clean_face's_outermost_heavy_atom_ang": 1.2, "binding_energy_eV": {"r²SCAN": 23.1, "HSE06": 23.12, "PBEsol": 22.68}, "shifts": [{"from": "free HfBr4's Hf bonded to 4 Br", "eV": {"r²SCAN": -0.78, "HSE06": -0.76, "PBEsol": -0.81}, "initial-state_part_in_r²SCAN_eV": -0.34, "final-state_part_in_r²SCAN_eV": -0.44}], "in_r²SCAN": {"bader_charge_without_and_with_the_hole_e": [2.37, 2.35], "species'_gain_of_bader_electrons_with_the_hole": 0.28, "correction_for_the_hole's_images_already_included_eV": 2.21}}, {"line": "Br 3d5/2", "atom": "Br2", "which_is": "Br in Br3Hf, bonded to Hf", "atoms_like_it_with_itself": 3, "bond_lengths_ang": {"Hf": [2.54]}, "hydrogen_bonds": ["accepted from O, 2.40 Å from the H"], "height_over_the_clean_face's_outermost_heavy_atom_ang": 1.5, "binding_energy_eV": {"r²SCAN": 75.01, "HSE06": 75.04, "PBEsol": 75.02}, "shifts": [{"from": "free HfBr4's Br bonded to Hf", "eV": {"r²SCAN": -1.17, "HSE06": -1.16, "PBEsol": -1.17}, "initial-state_part_in_r²SCAN_eV": -0.57, "final-state_part_in_r²SCAN_eV": -0.6}], "in_r²SCAN": {"bader_charge_without_and_with_the_hole_e": [-0.59, 0.11], "species'_gain_of_bader_electrons_with_the_hole": 0.15, "range_of_the_like_atoms'_initial-state_shifts_from_this_one_eV": [-0.28, 0.15], "correction_for_the_hole's_images_already_included_eV": 2.2}}, {"line": "O 1s", "atom": "O3", "which_is": "surface O bonded to H and Si, and to Hf of the species", "atoms_like_it_with_itself": 1, "bond_lengths_ang": {"H": [0.98], "Si": [1.68], "species Hf": [2.34]}, "hydrogen_bonds": ["donated to O, 2.11 Å from the H"], "height_over_the_clean_face's_outermost_heavy_atom_ang": -0.1, "binding_energy_eV": {"r²SCAN": 539.25, "HSE06": 539.27, "PBEsol": 539.14}, "shifts": [{"from": "the substrate's own line", "eV": {"r²SCAN": 1.28, "HSE06": 1.31, "PBEsol": 1.19}, "initial-state_part_in_r²SCAN_eV": 1.27, "final-state_part_in_r²SCAN_eV": 0.01}], "in_r²SCAN": {"bader_charge_without_and_with_the_hole_e": [-1.49, null], "correction_for_the_hole's_images_already_included_eV": 2.09}}, {"line": "O 1s", "atom": "O4", "which_is": "surface O bonded to Si, and to Hf of the species", "atoms_like_it_with_itself": 1, "bond_lengths_ang": {"Si": [1.62], "species Hf": [1.92]}, "height_over_the_clean_face's_outermost_heavy_atom_ang": -0.3, "binding_energy_eV": {"r²SCAN": 537.22, "HSE06": 537.2, "PBEsol": 537.24}, "shifts": [{"from": "the substrate's own line", "eV": {"r²SCAN": -0.75, "HSE06": -0.75, "PBEsol": -0.7}, "initial-state_part_in_r²SCAN_eV": 0.0, "final-state_part_in_r²SCAN_eV": -0.75}], "in_r²SCAN": {"bader_charge_without_and_with_the_hole_e": [-1.42, -0.82], "correction_for_the_hole's_images_already_included_eV": 2.09}}], "agreement_of_the_functionals": {"shifts_whose_sign_they_agree_on": 4, "shifts_whose_sign_they_disagree_on": 0, "their_mean_span": "0.06 eV, or 6% of the shifts' mean size"}, "clean_face's_top_atoms'_binding_energies_in_r²SCAN_eV": ["O bonded to H and Si, 0.3 Å deep: 538.52", "O bonded to 2 Si, 1.3 Å deep: 538.13", "O bonded to 2 Si, 1.9 Å deep: 538.04", "O bonded to 2 Si, 2.9 Å deep: 537.98"], "structure": {"about": "In Å, with z along the outward normal. The atoms with lines are numbered, and the rest of the species and the slab's nearest atoms follow.", "cell_ang": [[12.857, 0.0, 0.0], [-2.052, 12.692, 0.0], [0.0, 0.0, 21.0]], "atoms": ["Hf1 0.00 0.00 0.00", "Br2 1.03 2.30 0.31", "O3 1.95 -0.23 -1.28", "O4 -1.04 -0.39 -1.56", "Br -1.90 0.41 1.54", "Br 0.87 -2.08 1.10", "H 2.25 -1.16 -1.29", "Si -1.45 -1.00 -3.01", "Si 2.32 0.61 -2.68", "H -1.09 3.05 -0.52", "O 2.56 -0.52 -3.80", "O -0.66 -2.39 -3.18", "O 1.00 1.47 -3.00", "O -0.98 0.09 -4.12", "H 1.92 -3.54 -0.86", "O -3.01 -1.34 -3.19", "O 3.59 1.59 -2.54", "O 2.29 -3.23 -1.69", "Si -0.19 1.50 -4.10", "O -1.80 3.26 -1.14", "O 4.72 -1.71 -2.96"]}, "run_times": ["the ground state of a slab in VASP, in PBEsol and then r²SCAN and then HSE06, with its answer to a field (115 atoms): 1,596 s on 16 vCPUs (AMD EPYC).", "a core hole of a slab in VASP, in PBEsol and then r²SCAN and then HSE06, 4 runs (115 atoms): 805 to 1,042 s each on 16 vCPUs (AMD EPYC)."]}